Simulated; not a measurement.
{"formula": "LuNi4Au", "space_group": "F-43m", "property": "Bader charges", "method": {"name": "r²SCAN, with Bader's analysis of the density", "program": "our DFT code", "known_error": "In our tests on over 100 crystals, our DFT code's and VASP's mean charges of an element differed by 0.01 e in the median, and by about 0.3 e at most, in perchlorates, where our DFT code's match a calculation with all the electrons."}, "notes": ["A Bader charge is not an oxidation state: in a salt it's usually smaller, and in an alloy it also counts how the atoms share the space.", "Our own script averages the atoms' charges, and gives any maximum of the density on a bond between two like atoms of a non-metal or metalloid to those atoms.", "Electrons between the atoms, as in an electride, count as an atom's unless the density has a maximum there.", "The values leave out spin–orbit coupling."], "caution": "The crystal's structure or ground state is in some doubt; see the notes after the results.", "structure": {"cell": {"a": 6.855}, "sites": [["Lu", "4a", 0, 0, 0], ["Ni", "16e", 0.6242, 0.6242, 0.6242], ["Au", "4c", 0.25, 0.25, 0.25]], "relaxed_in": "r²SCAN", "starting_structure": "a calculated one from the Materials Project"}, "values": {"mean_charges_e": {"Lu": 1.66, "Ni": -0.24, "Au": -0.72}, "mean_basin_volumes_Å3": {"Lu": 12.6, "Ni": 12.1, "Au": 19.5}}, "ground_state": {"method": "r²SCAN", "program": "our DFT code", "energy_above_hull_meV_per_atom": 4, "magnetic_order": "ferromagnetic"}, "notes_on_the_results": {"notes": ["The remaining notes are on the crystal's structure and ground state.", "DFT often gives a metal weak moments that the real one lacks, so this one's may not be real."]}, "run_times": {"this_property": ["Our DFT code, r²SCAN single point with Bader charges (6 atoms, 10×10×10 k-mesh, spin-polarised): 52 s on 4 vCPUs (AMD EPYC)."]}}